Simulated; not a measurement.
{"formula": "Rb2PbNp2Se6", "space_group": "C2/m", "property": "refractive index and optical absorption", "method": {"name": "r²SCAN+rVV10 by independent particles, moved to HSE06's gap, without excitons, local fields, phonons or spin–orbit coupling", "program": "dft", "known_error": "We have no test on magnets, and in our tests on 54 other crystals with direct gaps over 1.2 eV, it missed the refractive index measured below the gap by 3% on average."}, "notes": ["In a magnet one shift for all transitions is crude, and those within an ion's own shell, which colour many such crystals, are missing. With Pb and Np, spin–orbit coupling could lower the edge by anything from almost nothing to about 1.2 eV, and no value from this spectrum is corrected for that. If p, d or f levels of Pb and Np form a band edge, spin–orbit coupling mixes them, which can brighten a weak or forbidden transition, though not one that parity forbids, and can shrink the spread between polarisations. r²SCAN+rVV10 misplaces the f levels of Np, so the transitions from or to them are unreliable.", "Spin–orbit coupling, which is left out, splits a partly filled f shell, and may change the gap and this spectrum markedly.", "The onsets share the error of HSE06's gap. We have no test on such magnets, and in our tests on four magnetic dioxides of actinides HSE06 missed the measured gap by 0.3 eV on average.", "The remaining notes are on the crystal's structure and ground state.", "A partly filled 5f shell has several states in r²SCAN, and a calculation can end in one that is up to 0.1 eV per atom above the lowest, with another gap and another ranking of the magnetic orders.", "The ground state's moments on neptunium are the spins alone, without the orbital moments that spin–orbit coupling brings. The real moments on neptunium, and their order, may be quite different, or they may vanish.", "r²SCAN puts the filled 5f levels of neptunium too high and the empty ones too low, so the real gap may be much wider than r²SCAN's.", "r²SCAN+rVV10 can choose the wrong magnetic order, or give one to a crystal that really has none."], "caution": "Some of these results are doubtful; see the notes after them.", "values": {"refractive_index_at_long_wavelengths": 2.4, "electronic_permittivity": 5.77, "refractive_index_at_589_nm": 2.65, "refractive_index_at_589_nm_by_polarisation": {"nearly perpendicular to the ab plane": 2.34, "at 35° from a": 2.57, "at 35° from b": 3.02}, "birefringence_at_long_wavelengths": 0.288, "birefringence_at_589_nm": 0.679, "abbe_number": null, "onset_of_direct_absorption_at_1_per_μm_eV": 2.0, "onset_above_band_gap_eV": 0.15, "onset_of_direct_absorption_at_10_per_μm_eV": 2.79, "direct_absorption_at_589_nm_per_μm": 4.3, "efficiency_of_an_ideal_solar_cell_0.5_μm_thick_by_direct_absorption_percent": 22.1}, "structure": {"cell": {"a": 7.333, "b": 12.798, "c": 8.271, "beta": 105.87}, "sites": [["Rb", "4g", 0, 0.1573, 0], ["Pb", "2c", 0, 0, 0.5], ["Np", "4h", 0, 0.3341, 0.5], ["Se", "4i", 0.2986, 0, 0.3012], ["Se", "8j", 0.2383, 0.1794, 0.6962]], "relaxed_in": "r²SCAN+rVV10", "starting_structure": "a calculated one from the Alexandria database"}, "ground_state": {"method": "r²SCAN+rVV10", "program": "dft", "energy_above_hull_meV_per_atom": 0, "magnetic_order": "antiferromagnetic"}, "notes_on_the_results": {"notes": ["Every transition is moved up by 0.85 eV, which makes the least direct gap 1.88 eV, as in HSE06. The band gap in HSE06 is 1.85 eV, and without phonons nothing is absorbed between the two.", "The transition across r²SCAN+rVV10's least direct gap is forbidden or nearly so: its Kane energy 2|p|²/m is under 0.01 eV. The first transition at that point whose mean Kane energy is 1 eV or more lies 2.71 eV higher.", "Some polarisation reaches 1 per μm at 1.90 eV, and at 2.50 eV all of them do, a spread of 0.61 eV. The first polarisation lies at 44° from b and the last nearly perpendicular to the ab plane, 78° apart. In between, the strongest absorption falls back to 0.91 per μm, at 1.95 eV.", "Up to 9 eV, the mean ε₂, smoothed by 0.1 eV, has peaks of 3.0 at 3.4 eV and 9.9 at 5.8 eV.", "Light of 589 nm lies above the direct gap, so the index there is the real part of a complex one, which we haven't tested and which can change fast with the wavelength. The mean index rises by 0.1797 from 656 to 486 nm, for an Abbe number of 9.2, which doesn't count, since the crystal absorbs at or near those wavelengths.", "Sunlight (AM1.5G) offers 18.3 mA/cm² above the band gap of 1.85 eV, of which a film 500 nm thick on a mirror, with no reflection at its front, absorbs 15.6. With only the radiative loss of a perfect absorber with that gap, a film's efficiency would be 22.1%.", "The remaining notes are on the crystal's structure and ground state.", "The ground state's band edges weren't searched for again with spin–orbit coupling, so its gap with that may be too wide."]}, "run_times": {"this_property": ["HSE06 single point with band energies, 2 runs (22 atoms, 12 k-points, bands at 8 k-points, spin-polarised): 20 to 45 min each on 32 vCPUs (Intel Xeon).", "PBEsol+U single point, 2 runs (22 atoms, 4 k-points, spin-polarised): 86 s to 8.2 min each on 4 vCPUs (Intel Xeon).", "PBEsol+U search for the lowest filling of the orbitals (22 atoms, 4 k-points, spin-polarised, light settings): 22 min on 4 vCPUs (Intel Xeon).", "r²SCAN+rVV10 single point with independent-particle optics, 2 runs (22 atoms, 60 k-points, spin-polarised): 3.0 min (1 k-point for the optics, 85 empty bands) and 2.5 h (176 empty bands, k·p interpolation between the k-points) on 16 vCPUs.", "Together these used 77 vCPU-hours."]}}